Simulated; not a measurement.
{"formula": "Ca2BiSbO6", "space_group": "R3", "property": "lattice thermal conductivity", "of": {"temperature_K": 300}, "method": {"name": "the phonons' Boltzmann equation with three-phonon, four-phonon and isotope scattering, and wave-like tunnelling between branches, on forces from r²SCAN", "program": "The DFT code, phono3py 4.13 and FourPhonon 1.3, with our own scripts for the force constants", "known_error": "In our test of r²SCAN near 300 K on 44 crystals that are bonded in three dimensions, it lay typically 13% above single crystals' measured values and 50% above polycrystals', and one in ten was off by a factor of 2."}, "notes": ["The crystal is taken as perfectly ordered, and any mixing of its elements on one kind of site, as in a solid solution, would usually lower the conductivity, and greatly if their masses differ widely.", "The conductivity is a mean over directions, for the perfect lattice as it is at 0 K, whether or not that survives to this temperature.", "The force constants were fitted to the forces in 142 randomly displaced supercells, with Born charges found by perturbation theory with r²SCAN.", "The strongest bonds set the cubic forces' share, which says little of a loosely held atom.", "The carriers' medians are weighted by the heat that each mode carries, and that of the free path needn't be the product of the other two. These medians follow whichever modes still carry the heat, so more scattering can raise them.", "Branches are counted from the lowest at each wavevector.", "The phonons' mesh has 1,089 wavevectors, and a listed mode's share of the heat is that of all its equivalent wavevectors together. The modes nearest Γ also stand for the longer waves that the mesh misses, so their shares, and those of the lowest frequencies, depend on the mesh.", "Tunnelling between branches is in the conductivity, and is left out of the shares of the heat and of the medians.", "An element's sites are numbered in the order in which the structure lists them.", "Wavevectors q are in the reciprocal axes of the conventional cell.", "The vibrations are calculated without spin–orbit coupling, which can shift them with such heavy atoms.", "The remaining notes are on the crystal's structure and ground state.", "With spin–orbit coupling a gap in r²SCAN is usually too narrow, so it needn't be nearer the real one than the gap without."], "structure": {"cell": {"a": 5.733, "c": 14.983}, "sites": [["Ca", "3a", 0, 0, 0], ["Ca", "3a", 0, 0, 0.4904], ["Bi", "3a", 0, 0, 0.2196], ["Sb", "3a", 0, 0, 0.7064], ["O", "9b", 0.0155, 0.3912, 0.4386], ["O", "9b", 0.0721, 0.6899, 0.2853]], "relaxed_in": "r²SCAN", "starting_structure": "a calculated one from the Alexandria database"}, "values": {"conductivity_W_per_m_K": 3.5, "conductivity_by_axis_W_per_m_K": {"a": 3.7, "b": 3.7, "c": 3.1}, "isotopically_pure_conductivity_W_per_m_K": 3.5, "conductivity_in_100_nm_grains_W_per_m_K": 2.4, "conductivity_by_axis_within_one_100_nm_grain_W_per_m_K": {"a": 2.5, "b": 2.5, "c": 2.1}, "frequency_below_which_heat_is_carried_in_100_nm_grains_cm-1": {"50%": 62, "90%": 240}, "percent_of_heat_by_the_lowest_three_branches_in_100_nm_grains": 74, "lattice_thermal_diffusivity_mm2_per_s": 1.5, "isochoric_heat_capacity_MJ_per_m3_K": 2.37, "heat_carriers": {"median_free_path_nm": 45, "median_speed_km_per_s": 2.7, "median_lifetime_ps": 12, "percent_of_heat_capacity_that_carries_half_the_heat": 0.47}, "frequency_below_which_heat_is_carried_cm-1": {"50%": 51, "90%": 173}, "percent_of_heat_by_frequency_cm-1": {"0 to 50": 49, "50 to 100": 34, "100 to 150": 5, "150 to 200": 3, "200 to 250": 2, "250 to 300": 1, "300 to 350": 1, "over 350": 4}, "percent_of_heat_by_branch": {"1": 25, "2": 29, "3": 29, "4": 2, "5": 2, "6": 2, "7 to 30": 11}, "modes_that_carry_the_most_heat": [{"branch": 3, "at": "q = (1/11, 0, 0)", "equivalent_wavevectors": 6, "frequency_cm-1": 37, "speed_km_per_s": 5.9, "lifetime_ps": 32, "percent_of_heat": 8.9}, {"branch": 1, "at": "q = (1/11, 0, 0)", "equivalent_wavevectors": 6, "frequency_cm-1": 17, "speed_km_per_s": 2.7, "lifetime_ps": 73, "percent_of_heat": 4.4}, {"branch": 2, "at": "q = (1/11, 0, 0)", "equivalent_wavevectors": 6, "frequency_cm-1": 21, "speed_km_per_s": 3.4, "lifetime_ps": 41, "percent_of_heat": 3.8}, {"branch": 2, "at": "q = (0, 1/11, 1/3)", "equivalent_wavevectors": 6, "frequency_cm-1": 30, "speed_km_per_s": 3.2, "lifetime_ps": 37, "percent_of_heat": 3.3}, {"branch": 3, "at": "q = (1/11, 0, 1/3)", "equivalent_wavevectors": 6, "frequency_cm-1": 54, "speed_km_per_s": 5.3, "lifetime_ps": 13, "percent_of_heat": 3.0}, {"branch": 1, "at": "q = (0, 1/11, 1/3)", "equivalent_wavevectors": 6, "frequency_cm-1": 26, "speed_km_per_s": 2.6, "lifetime_ps": 50, "percent_of_heat": 3.0}, {"branch": 3, "at": "q = (0, 0, 1/3)", "equivalent_wavevectors": 2, "frequency_cm-1": 38, "speed_km_per_s": 5.0, "lifetime_ps": 28, "percent_of_heat": 2.6}, {"branch": 3, "at": "q = (0, 1/11, 1/3)", "equivalent_wavevectors": 6, "frequency_cm-1": 53, "speed_km_per_s": 5.1, "lifetime_ps": 12, "percent_of_heat": 2.5}], "heat_capacity_weighted_anharmonic_linewidth_percent_of_frequency": 2.8, "cubic_forces_at_classical_thermal_displacements_percent_of_harmonic": 17, "four_phonon_percent_of_heat_carrying_phonons_scattering": 5, "tunnelling_percent_of_conductivity": 9}, "ground_state": {"method": "r²SCAN", "program": "dft", "energy_above_hull_meV_per_atom": 43, "magnetic_order": "none"}, "notes_on_the_results": {"notes": ["The conductivity would be 5% higher without four-phonon scattering, and unchanged in the relaxation-time approximation.", "Our own correction for the longest sound waves, which phono3py's mesh samples poorly, gives 14% of the conductivity.", "The grains' walls are taken to scatter every phonon. The conductivity in grains includes 0.33 W/(m K) of tunnelling, which was calculated again with the walls' scattering added to the modes' widths. The values by axis within one grain include tunnelling.", "Tunnelling isn't calculated again for the mean values without four-phonon scattering and with one isotope of each element, but is held at 0.33 W/(m K).", "By the fitted force constants, the lowest optical mode at Γ is 121 cm⁻¹, moving the atoms mostly along c, with 48% of its kinetic energy on Bi, 21% on O (12% on O1), 17% on Sb and 14% on Ca (11% on Ca2); and the lowest mode of the waves that double the cell, at q = (1/2, 0, 1/2), is 62 cm⁻¹, moving the atoms mostly perpendicular to c, with 62% of its kinetic energy on Bi, 21% on O (13% on O2) and 14% on Ca. A mode can be low because its atoms are heavy, so these shares needn't show which atom is held most loosely.", "A separate calculation of its harmonic spectrum, by frozen waves, found no imaginary mode at its own wavevectors.", "The remaining notes are on the crystal's structure and ground state.", "Without spin–orbit coupling, a wide gap in r²SCAN of an oxide of Bi is typically within about 10% of the measured edge of absorption."]}, "run_times": {"this_property": ["Drawing of randomly displaced supercells: 2 s on 4 vCPUs (AMD EPYC).", "r²SCAN single point, 132 runs: from 8 s (30 atoms, 6 k-points) to 31 s (40 atoms, 12 k-points) on 4 vCPUs (AMD EPYC), summing to 38 min.", "r²SCAN single point, 14 runs (50 atoms): from 5 s to 11 s (both of those: 2×2×2 k-mesh) on 16 vCPUs (AMD EPYC), summing to 2.1 min.", "r²SCAN DFPT permittivity and Born charges with their ground state (10 atoms, 4×4×4 k-mesh, further k-points of its own for the field's response): 9 s on 16 vCPUs (AMD EPYC).", "phono3py and FourPhonon, phonon Boltzmann transport with three-phonon scattering and randomly sampled four-phonon processes, after a fit of force constants to given forces (10 atoms, 1,089 three-phonon q-points): 5.8 min on 16 vCPUs (AMD EPYC).", "Together these used 4.6 vCPU-hours."]}}